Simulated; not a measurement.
{"material": "amorphous Si₀.₈Ca₀.₂O₁.₃₁N₀.₃₃ on GaN", "family": "amorphous insulators on GaN and silicon carbide", "design": {"channel": "GaN", "host": "Si", "guest": "Ca", "share": 0.2, "nitrogen": 0.2}, "what": "one cell of amorphous Si₀.₈Ca₀.₂O₁.₃₁N₀.₃₃", "formula": "Ca9N14O60Si36", "method": "Quenched from the melt with the learned potential PET-MAD, which also gave the vibrations, and relaxed with its cell in r²SCAN (our DFT code). The gap with vibrations is from one snapshot, so its difference from the gap at rest is noisy. A gap is at Γ. It passes over one filled level for every 20 anions, and up to as many empty ones that are spread over fewer than ten atoms. The optical permittivity is from r²SCAN in VASP.", "check_against_measurements": {"summary": "Barriers for holes were compared with 18 photoemission values from three groups, mostly of simple oxides on GaN. A change of insulator within one group's values was 0.63 eV off, against 1.03 eV for predicting no change, but among the metal oxides alone it was hardly better than predicting no change. Barriers for electrons failed the same check (1.6 eV off, no better than no change), and oxynitrides, the interface's own dipole and the other properties are unchecked.", "properties": {"barrier for holes": {"bar": "missed, with an error in a change of 0.63 eV, where 0.5 was allowed and predicting no change gives 1.03", "least_change_taken_as_resolved": "0.65 eV"}}, "failed": {"barrier for electrons": "an error in a change of 1.63 eV, against a bar of 0.50 and 1.60 for predicting no change"}}, "known_limit": "Against 12 measured cases on GaN and SiC, ten of this method's conduction edges were within about 0.8 eV, as often high as low. MgO's was about 3 eV too low, and that of an oxide of Al and Ti 1.5 eV too high. So a change in the barrier for electrons between insulators was no better than predicting none.", "caveats": ["By our own rule, a cell is partly crystallised if its cations' strongest Bragg peak is over half a perfect crystal's. Glassy ones have 0.15 to 0.4 of it, and some lie between.", "The hybrid's gaps of these glasses can miss those of real films by about 2 eV either way. Silica's is 9.9 eV against a measured 8.9 (Afanas'ev and Stesmans, 2000), and MgO's barriers on GaN are 2.3 eV for holes and 0.1 for electrons, against a measured 1.2 and 2.8 (Supardan and colleagues, 2019)."], "quench_ps": 13.8, "partly_crystallised": false, "density_g_cm3": 2.485, "optical_permittivity_zz": 2.529, "gap_ev": {"r2scan": 4.499, "hse06": 5.434, "dielectric_dependent_pbe0": 7.494, "dielectric_dependent_pbe0_with_vibrations": 7.249}, "cations": {"Ca": {"anions_around": 5.333, "median_bond_angstrom": 2.377}, "Si": {"anions_around": 4.056, "median_bond_angstrom": 1.651}}, "largest_force_left_ev_angstrom": 0.051, "structure_from_learned_potential": {"lattice_angstrom": [[11.974, 0.0, 0.0], [0.0, 11.974, 0.0], [0.0, 0.0, 11.974]], "sites_fractional": [["O", 0.8304, 0.991, 0.7064], ["Ca", 0.9512, 0.94, 0.3593], ["O", 0.2741, 0.6028, 0.7319], ["O", 0.5965, 0.9096, 0.8898], ["Si", 0.034, 0.123, 0.9374], ["O", 0.553, 0.0947, 0.4191], ["Si", 0.6243, 0.3178, 0.1655], ["O", 0.8517, 0.0485, 0.1979], ["O", 0.9867, 0.3747, 0.6489], ["Ca", 0.511, 0.8284, 0.216], ["O", 0.1823, 0.83, 0.9973], ["O", 0.6082, 0.1878, 0.6344], ["N", 0.6339, 0.9809, 0.2346], ["O", 0.9169, 0.2428, 0.4803], ["O", 0.1392, 0.9168, 0.3797], ["O", 0.1333, 0.1662, 0.4884], ["O", 0.5832, 0.7633, 0.0539], ["O", 0.7337, 0.3923, 0.1689], ["Si", 0.0348, 0.2269, 0.4121], ["Si", 0.1942, 0.2827, 0.808], ["O", 0.2052, 0.4122, 0.7719], ["O", 0.6963, 0.0971, 0.0462], ["O", 0.7595, 0.6756, 0.1533], ["O", 0.4889, 0.5146, 0.9763], ["O", 0.5207, 0.4111, 0.1889], ["Si", 0.5064, 0.8357, 0.9527], ["Si", 0.486, 0.4006, 0.0369], ["O", 0.768, 0.5699, 0.6914], ["Si", 0.5585, 0.0865, 0.2856], ["Ca", 0.6144, 0.0053, 0.5727], ["O", 0.4293, 0.7503, 0.8834], ["Si", 0.1451, 0.8864, 0.6505], ["O", 0.8972, 0.5077, 0.2217], ["Ca", 0.3321, 0.5971, 0.9276], ["Si", 0.7202, 0.7555, 0.0511], ["O", 0.1918, 0.2163, 0.6925], ["N", 0.4649, 0.1203, 0.0007], ["Si", 0.2794, 0.8456, 0.0887], ["O", 0.0089, 0.1061, 0.6632], ["Si", 0.1773, 0.7988, 0.4303], ["O", 0.3077, 0.2293, 0.8626], ["N", 0.2738, 0.7264, 0.3581], ["O", 0.5033, 0.7681, 0.3942], ["Si", 0.8774, 0.8942, 0.6179], ["O", 0.8209, 0.7847, 0.6826], ["Si", 0.3971, 0.6724, 0.3964], ["O", 0.4322, 0.072, 0.2277], ["Si", 0.1336, 0.1264, 0.6166], ["N", 0.4034, 0.58, 0.2885], ["Si", 0.8965, 0.1096, 0.734], ["Si", 0.2689, 0.6185, 0.2404], ["O", 0.3719, 0.4338, 0.6247], ["O", 0.1961, 0.0092, 0.6188], ["O", 0.8246, 0.924, 0.5001], ["N", 0.4392, 0.6306, 0.5276], ["Si", 0.433, 0.4414, 0.3023], ["Si", 0.683, 0.2341, 0.7364], ["O", 0.6781, 0.3693, 0.7636], ["O", 0.2946, 0.7235, 0.1452], ["O", 0.2678, 0.9507, 0.1738], ["O", 0.9155, 0.7043, 0.3], ["O", 0.0598, 0.7332, 0.4473], ["Si", 0.2651, 0.394, 0.1399], ["Si", 0.3826, 0.0352, 0.0987], ["O", 0.6471, 0.1677, 0.8499], ["N", 0.5904, 0.2997, 0.0296], ["O", 0.8923, 0.2751, 0.2288], ["Si", 0.5977, 0.1639, 0.9768], ["O", 0.1427, 0.3421, 0.119], ["O", 0.7713, 0.7261, 0.933], ["Si", 0.8684, 0.3912, 0.1646], ["Si", 0.1205, 0.4739, 0.4225], ["Si", 0.8901, 0.6383, 0.1817], ["N", 0.8198, 0.2164, 0.6938], ["N", 0.1803, 0.847, 0.7762], ["O", 0.505, 0.848, 0.6037], ["O", 0.7688, 0.3836, 0.5637], ["O", 0.9181, 0.0963, 0.8679], ["O", 0.26, 0.529, 0.1244], ["Ca", 0.3526, 0.7693, 0.7107], ["Si", 0.9453, 0.1517, 0.1992], ["O", 0.8619, 0.6645, 0.5098], ["Si", 0.9584, 0.6522, 0.419], ["Si", 0.0464, 0.2996, 0.0339], ["O", 0.0115, 0.8835, 0.6163], ["N", 0.4101, 0.8998, 0.0468], ["O", 0.7666, 0.8868, 0.0771], ["Si", 0.5341, 0.7422, 0.5294], ["O", 0.5834, 0.4861, 0.6108], ["N", 0.3571, 0.3402, 0.0437], ["O", 0.9382, 0.384, 0.046], ["O", 0.0973, 0.3452, 0.3845], ["N", 0.0019, 0.1662, 0.0697], ["O", 0.9708, 0.661, 0.0813], ["O", 0.1774, 0.5393, 0.3157], ["N", 0.088, 0.256, 0.9031], ["Si", 0.7765, 0.6783, 0.6098], ["Ca", 0.7885, 0.9091, 0.8789], ["Ca", 0.2169, 0.068, 0.3098], ["Si", 0.8868, 0.3109, 0.5992], ["N", 0.0272, 0.1278, 0.3096], ["O", 0.9823, 0.8506, 0.8916], ["O", 0.1843, 0.4919, 0.5431], ["O", 0.2188, 0.8103, 0.5611], ["N", 0.4879, 0.4118, 0.4249], ["O", 0.1186, 0.0225, 0.916], ["O", 0.9954, 0.5253, 0.4283], ["Si", 0.2527, 0.4887, 0.6654], ["Ca", 0.6178, 0.2727, 0.4657], ["O", 0.6124, 0.2173, 0.2551], ["O", 0.3229, 0.3675, 0.2618], ["Ca", 0.9439, 0.6727, 0.9059], ["Si", 0.3511, 0.2077, 0.9877], ["Si", 0.4663, 0.487, 0.5435], ["Si", 0.1127, 0.8858, 0.8911], ["Si", 0.7324, 0.0038, 0.141], ["Si", 0.7019, 0.4543, 0.6613], ["O", 0.2776, 0.1266, 0.0708], ["O", 0.6598, 0.7026, 0.549]]}, "structure_after_r2scan": {"lattice_angstrom": [[11.894, -0.226, 0.253], [-0.226, 12.112, -0.094], [0.253, -0.094, 11.737]], "sites_fractional": [["O", 0.8418, 0.9855, 0.6946], ["Ca", 0.957, 0.9246, 0.3287], ["O", 0.2649, 0.6034, 0.7364], ["O", 0.5981, 0.9043, 0.8911], ["Si", 0.0253, 0.1212, 0.9374], ["O", 0.5122, 0.1071, 0.4247], ["Si", 0.6215, 0.3136, 0.1614], ["O", 0.8376, 0.0605, 0.2064], ["O", 0.9745, 0.3908, 0.6647], ["Ca", 0.4877, 0.8401, 0.2244], ["O", 0.1698, 0.8252, 0.9979], ["O", 0.596, 0.197, 0.6355], ["N", 0.6162, 0.9893, 0.2425], ["O", 0.9291, 0.2453, 0.4883], ["O", 0.1396, 0.9057, 0.3752], ["O", 0.141, 0.1641, 0.479], ["O", 0.5783, 0.7674, 0.0672], ["O", 0.7382, 0.3777, 0.1657], ["Si", 0.0419, 0.2262, 0.4094], ["Si", 0.2008, 0.2811, 0.8067], ["O", 0.2151, 0.4125, 0.7858], ["O", 0.6894, 0.0959, 0.0473], ["O", 0.7634, 0.6899, 0.1666], ["O", 0.5013, 0.5026, 0.9604], ["O", 0.5256, 0.4129, 0.1806], ["Si", 0.5069, 0.8284, 0.9571], ["Si", 0.4935, 0.3936, 0.0272], ["O", 0.7684, 0.5708, 0.6907], ["Si", 0.5368, 0.0918, 0.2897], ["Ca", 0.493, 0.041, 0.601], ["O", 0.4335, 0.7367, 0.8889], ["Si", 0.1652, 0.9022, 0.6515], ["O", 0.8846, 0.5139, 0.2265], ["Ca", 0.3402, 0.5772, 0.9249], ["Si", 0.7175, 0.7622, 0.0631], ["O", 0.2039, 0.2341, 0.6777], ["N", 0.4583, 0.1135, 0.9956], ["Si", 0.2699, 0.8385, 0.0844], ["O", 0.0209, 0.1163, 0.6693], ["Si", 0.1839, 0.7966, 0.4319], ["O", 0.3084, 0.2187, 0.8564], ["N", 0.288, 0.7291, 0.3583], ["O", 0.5165, 0.7701, 0.3971], ["Si", 0.899, 0.8893, 0.611], ["O", 0.8459, 0.7766, 0.6783], ["Si", 0.4077, 0.673, 0.3986], ["O", 0.4146, 0.0699, 0.2269], ["Si", 0.1444, 0.135, 0.6114], ["N", 0.4112, 0.5824, 0.2855], ["Si", 0.8969, 0.1072, 0.7287], ["Si", 0.277, 0.6177, 0.2401], ["O", 0.3725, 0.4386, 0.6275], ["O", 0.2184, 0.0267, 0.6161], ["O", 0.8638, 0.898, 0.4847], ["N", 0.4467, 0.6325, 0.5314], ["Si", 0.4376, 0.4455, 0.2984], ["Si", 0.6819, 0.2323, 0.7338], ["O", 0.6799, 0.3664, 0.7658], ["O", 0.2817, 0.7191, 0.142], ["O", 0.2549, 0.9458, 0.1682], ["O", 0.9432, 0.7043, 0.2935], ["O", 0.0718, 0.7185, 0.4636], ["Si", 0.2705, 0.3904, 0.1386], ["Si", 0.3702, 0.0297, 0.0941], ["O", 0.6452, 0.1577, 0.844], ["N", 0.5914, 0.2919, 0.0242], ["O", 0.9002, 0.285, 0.2425], ["Si", 0.595, 0.1563, 0.9743], ["O", 0.146, 0.3392, 0.118], ["O", 0.7653, 0.7298, 0.9397], ["Si", 0.8723, 0.3933, 0.1708], ["Si", 0.1226, 0.4728, 0.4249], ["Si", 0.8914, 0.6408, 0.1789], ["N", 0.8191, 0.2106, 0.6907], ["N", 0.1989, 0.8685, 0.7792], ["O", 0.4934, 0.8541, 0.6073], ["O", 0.771, 0.3794, 0.5626], ["O", 0.9107, 0.0927, 0.8663], ["O", 0.2738, 0.5235, 0.1215], ["Ca", 0.3502, 0.7642, 0.7199], ["Si", 0.9385, 0.1586, 0.2054], ["O", 0.8506, 0.6528, 0.4924], ["Si", 0.9664, 0.647, 0.4172], ["Si", 0.0473, 0.2992, 0.0335], ["O", 0.0331, 0.896, 0.6238], ["N", 0.4035, 0.8953, 0.0434], ["O", 0.7627, 0.8945, 0.0851], ["Si", 0.5386, 0.7508, 0.5356], ["O", 0.5868, 0.4814, 0.6108], ["N", 0.3611, 0.3337, 0.0382], ["O", 0.947, 0.3879, 0.0504], ["O", 0.1068, 0.3446, 0.3837], ["N", 0.9903, 0.1712, 0.0698], ["O", 0.9642, 0.6517, 0.0654], ["O", 0.1825, 0.5414, 0.3176], ["N", 0.0887, 0.2507, 0.8994], ["Si", 0.7806, 0.6783, 0.6076], ["Ca", 0.7894, 0.9049, 0.8726], ["Ca", 0.2146, 0.0655, 0.3085], ["Si", 0.8881, 0.3146, 0.6046], ["N", 0.0272, 0.128, 0.3056], ["O", 0.9821, 0.8413, 0.8808], ["O", 0.1838, 0.4879, 0.5478], ["O", 0.2353, 0.8249, 0.5581], ["N", 0.492, 0.4178, 0.4209], ["O", 0.1055, 0.0193, 0.9262], ["O", 0.9967, 0.5196, 0.4282], ["Si", 0.2512, 0.4882, 0.6694], ["Ca", 0.6138, 0.2779, 0.4642], ["O", 0.5967, 0.2196, 0.257], ["O", 0.3257, 0.3693, 0.2618], ["Ca", 0.9295, 0.6649, 0.8877], ["Si", 0.3483, 0.2007, 0.9848], ["Si", 0.4715, 0.4913, 0.5435], ["Si", 0.1103, 0.8858, 0.8913], ["Si", 0.7213, 0.01, 0.1476], ["Si", 0.7038, 0.4525, 0.6623], ["O", 0.269, 0.1226, 0.0709], ["O", 0.6605, 0.7177, 0.5708]]}, "run_times": ["r²SCAN and HSE06 on the channel's crystal in our DFT code (4 atoms): 11 s on 16 vCPUs (Intel Xeon).", "melt, quench and vibrations of the glass with PET-MAD, 6 runs (119 atoms): 2,065 to 2,385 s each on 4 vCPUs (AMD EPYC).", "r²SCAN relaxation of the glass in our DFT code, 6 runs (119 atoms): 214 to 523 s each on 16 vCPUs (Intel Xeon).", "levels of the glass in our DFT code, once with HSE06 and twice with dielectric-dependent PBE0, 6 runs (119 atoms): 252 to 469 s each on 16 vCPUs (Intel Xeon).", "melt and quench of the insulator on the channel with PET-MAD, 10 runs (308 atoms): 1,116 to 2,116 s each on 16 vCPUs (AMD EPYC, Intel Xeon).", "r²SCAN relaxation of the stack in our DFT code, 10 runs (398 atoms): 508 to 1,209 s each on 16 vCPUs (Intel Xeon)."]}